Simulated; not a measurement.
{"step": "SiH2Cl2* → SiHCl2* + H*", "covered_by": "Cl*, 14 in the cell, or 10.3 a nm²", "face": "C54-TiSi₂(111)", "about": "Part of a network of reactions for the thermal atomic layer deposition of TiSi2 on itself. The slab was cut from the crystal at rev-vdW-DF2's lattice (a = 4.805, b = 8.267, c = 8.541 Å), and is 6.9 Å thick, with its lowest 42% of atoms held and Si outermost. In rev-vdW-DF2 it had the lowest surface energy of 26 endings of 9 low-index faces that aren't polar, each in its smallest cell, at chemical potentials midway between those of the film's equilibria with its two neighbouring solids. In rev-vdW-DF2's tests of this slab with Cl, CO and an adatom, a finer k-mesh than the energies' moved an energy of adsorption by up to 0.01 eV (1.1%), a wider cell (where the site was the same) by 0.006 eV (0.5%), and more held layers by 0.04 eV (3.5%), where the percentages are of those energies' mean size. The film is taken to be this form of the crystal, though it may grow in another, or be amorphous.", "method": "Plane-wave PAW DFT in our DFT code. rev-vdW-DF2 made the structures and vibrations, from starts that learned potentials proposed, and r²SCAN+rVV10, optB88-vdW and RPBE are single points on those structures. optB88-vdW is close kin to rev-vdW-DF2, so their agreement shows little. RPBE has no dispersion, so it binds large fragments too weakly, to the slab and to each other. A star marks what is adsorbed. Energies are electronic, with no zero-point energy unless they say so. PET-MAD ran with D3 dispersion. The slab is Ti24Si48, with its lowest 30 atoms held, in a cell of 1.36 nm² by 25 Å, with a dipole correction. Its k-mesh is 2×2 shifted for structures and 3×3 for energies, which are extrapolated from a Gaussian smearing of 0.2 eV. Each energy had a search for lower electronic states. rev-vdW-DF2's also tested for a magnet, and the other methods have spin only where it found one. In a bond or a structure the slab's atoms are marked (s) and the layer's (l), and z is from the slab's highest atom under the layer alone. Atoms count as bonded within 1.22 times the sum of their covalent radii plus 0.1 Å, and hollows of different stacking aren't told apart. Wavenumbers are with the slab held still, so by the reduced mass the stretch of a bond to one of its atoms is too low, by up to about half where that atom is much the lighter. The layer is held still too, so the stretch of a heavy atom's bond to one of its light atoms can be several times too low. The layer's copies are spectators, and whatever the equation names is added to them. Every structure has that same count, which stay whole on the slab but are arranged anew, and its energy is taken against the layer alone, as its own search arranged it, which needn't be the lowest way. What is added can squeeze the spectators into the rest of a small cell, which can cost more than on a wide face at this coverage. Only a metal atom that is added, bare or in a complex, may bond to spectators, and not if one of its ligands is their like. Any other bond to one counts as another species, and so as another step. Whether such a layer would form, or last at a process's temperature, isn't tested here. Each reactant and product is at its lowest found, in a cell of its own with the whole layer. But SiH2Cl2* was sought by landing the free molecule, so a lower form may lie behind a barrier. A path may pass through such a form, and the values still count from the given one.", "the_layer_alone_in_rev-vdW-DF2": {"copies_by_their_bonds": {"Cl to 1 Si and 1 Ti": 6, "Cl to 1 Si": 6, "Cl to 1 Si and 2 Ti": 2}, "it_rebuilds_the_face": "It moves atoms of the slab by up to about 1.6 Å."}, "search": "The learned potential PET-MAD began 18 scans and 40 guesses with the bonds half made, tried tops in 112 further arrangements of the spectators, and refined the lowest. DFT tried 2 of its lowest paths, and a lower one may exist. Moves between sites, of the spectators too, are taken to be faster than the step.", "known_errors": ["Against 15 barriers of small molecules on Ru, Rh, Ir and NiAl, derived from measurements (three are those of functionals that match molecular beams, one of them RPBE), the mean absolute error was 0.41 eV (46% of the mean size) in rev-vdW-DF2, 0.50 (55%) in r²SCAN+rVV10, 0.35 (39%) in optB88-vdW and 0.16 (18%) in RPBE. On average rev-vdW-DF2 put the 7 from the gas 0.56 eV (77%) too low, the 5 splittings on the surface 0.29 eV (31%) too low and the 3 recombinations 0.28 eV (22%) too high. In rev-vdW-DF2, 29 differences between them of over 0.2 eV (0.87 on average) were 58% off, and 86% had the right sign. So rev-vdW-DF2 missed our pass mark (0.2 eV and 25%, with differences under 50% off and 85% right in sign). RPBE met it. Trends between faces are barely tested. No measured case had a halogen, a precursor or a large ligand, or was on Mo or a silicide.", "That check is of clean faces. Among spectators only two values were checked, water's binding among O on Ru and CO's barrier to burning among O on Rh (with 0.44 of a layer, against the measured 0.5), and the mean absolute error was 0.18 eV (20% of the mean size) in rev-vdW-DF2, 0.33 (37%) in r²SCAN+rVV10, 0.18 (21%) in optB88-vdW and 0.27 (30%) in RPBE. These are too few for a pass.", "A lower arrangement may exist. A fragment that is no step's reactant has seldom had such a start.", "Of 161 random states and tops on covered faces, a search twice as long from another seed found one lower by over 0.1 eV for 29 (18%), by 1.12 eV at most, and only a higher one for 25. It found one for 1 of the 2 that had none.", "In 14 random cases with no spin in the narrower cells, VASP's r²SCAN+rVV10 gave the saddles' heights over their two ends within 0.008 eV of this program's on average (1.0% of their mean size), and 0.04 eV at worst."], "outcome": "The top is a saddle that was converged on DFT's forces, with a negative curvature along its mode. DFT relaxations from its two sides gave the structures before and after it. Those could stop at 0.05 eV/Å, so either may be a shelf and no true minimum.", "top_above_the_reactants_eV": {"covered": {"r²SCAN+rVV10": 1.61, "optB88-vdW": 1.57, "RPBE": 2.38}}, "top_above_the_free_molecule_eV": {"covered": {"r²SCAN+rVV10": 1.32, "optB88-vdW": 1.18, "RPBE": 2.55, "signs": "agree"}}, "top_above_the_products_eV": {"covered": {"r²SCAN+rVV10": 1.83, "optB88-vdW": 1.69, "RPBE": 1.59}}, "reaction_energy_eV": {"covered": {"rev-vdW-DF2": -0.17, "r²SCAN+rVV10": -0.22, "optB88-vdW": -0.12, "RPBE": 0.79, "range": "1.01 eV, 311% of their mean size (0.10 eV without RPBE)", "signs": "differ, but only by RPBE's"}, "clean": {"rev-vdW-DF2": -0.51, "r²SCAN+rVV10": -0.47, "optB88-vdW": -0.53, "RPBE": -0.44}}, "rates": {"about": "By transition-state theory, at kT/h over the highest in free energy of the top and the two sides, with no tunnelling, diffusion or count of equivalent paths. Where two fragments meet, a constant is per site, and is to be multiplied by both coverages. The adsorbate's atoms vibrate harmonically on a rigid slab, with imaginary modes and those under 50 cm⁻¹ raised to that, which understates the entropy of what is loosely bound. They leave out the layer's own vibrations and the entropy of its arrangements.", "°C": [200, 300, 400], "forward": {"rev-vdW-DF2_zero_point_change_to_the_top_eV": -0.07, "rev-vdW-DF2_prefactor_over_the_top_at_300_°C_per_s": "6.6e+11", "log10_rate_constant_per_s": {"rev-vdW-DF2": [-3.5, -0.8, 1.1], "r²SCAN+rVV10": [-4.6, -1.7, 0.3], "optB88-vdW": [-4.2, -1.4, 0.6], "RPBE": [-12.8, -8.5, -5.5], "range": [9.3, 7.7, 6.6], "range_without_RPBE": [1.1, 0.9, 0.8]}}, "backward": {"rev-vdW-DF2_zero_point_change_to_the_top_eV": -0.04, "rev-vdW-DF2_prefactor_over_the_top_at_300_°C_per_s": "1.5e+13", "log10_rate_constant_per_s": {"rev-vdW-DF2": [-4.3, -1.2, 1.0], "r²SCAN+rVV10": [-5.9, -2.5, -0.1], "optB88-vdW": [-4.4, -1.3, 0.9], "RPBE": [-3.4, -0.4, 1.6], "range": [2.5, 2.1, 1.7], "range_without_RPBE": [1.6, 1.3, 1.1]}}, "from_the_gas": {"about": "Of an ideal gas that is trapped at every collision, and then either leaves or takes this step, on 15 sites a nm². It assumes a free way to where the path begins, which may be a ready hole in the layer, so the real chance may be orders of magnitude lower.", "collisions_per_site_and_s_at_10_Pa": [8000.0, 7300.0, 6700.0], "log10_chance_per_collision_if_the_way_in_is_free": {"rev-vdW-DF2": [-16.8, -14.4, -12.7], "r²SCAN+rVV10": [-17.8, -15.2, -13.4], "optB88-vdW": [-16.3, -14.0, -12.4], "RPBE": [-30.9, -26.0, -22.6], "range": [14.6, 12.0, 10.2], "range_without_RPBE": [1.5, 1.2, 1.0]}}}, "in_rev-vdW-DF2": {"apart": {"SiH2Cl2*": "it lies clear of the slab", "SiHCl2*": "Si to 1 Si", "H*": "H to 2 Si"}, "along_the_path": {"before": {"eV_against_the_top_on_the_structures_mesh": -0.7, "parting_Si2–H3_Å": 1.52, "bonded": "no bond to the slab"}, "top": {"eV_against_the_top_on_the_structures_mesh": 0.0, "parting_Si2–H3_Å": 1.97, "bonded": "Si to 1 Si; H to 1 Si"}, "after": {"eV_against_the_top_on_the_structures_mesh": -0.96, "parting_Si2–H3_Å": 3.3, "bonded": "Si to 1 Si; H to 1 Si and 2 Ti"}}, "at_the_top": {"bonds_to_the_slab_Å": {"Si2–Si(s)": [2.51], "H3–Si(s)": [1.57]}, "own_bonds_Å": {"Cl1–Si2": 2.05, "Si2–H4": 1.48, "Si2–Cl5": 2.06}, "bader_charge_e": -0.27, "bader_charges_e": {"Cl1": -0.7, "Si2": 2.28, "H3": -0.56, "H4": -0.58, "Cl5": -0.71}, "work_function_eV": {"the_layer_alone": 5.46, "with_it": 5.32}, "wavenumbers_cm-1": "505i 43 47 59 103 136 200 222 488 553 640 723 756 1728 2176", "to_the_nearest_spectators_Å": ["H3–Cl(l) 2.44", "H4–Cl(l) 2.96", "Si2–Cl(l) 3.39"]}}, "notes": ["On the clean face's lowest proposed path DFT found no saddle, as it only falls towards the products, so there is no top to compare.", "SiH2Cl2* is bound differently on the clean face (Si to 2 Si and 1 Ti; H to 1 Si and 1 Ti), so the two faces' values are of unlike states.", "In RPBE the reactant lies above the free molecule at this structure, so barriers and rates from that state mean little there."], "doubts": ["Some of these results are doubtful; see the notes after them."], "notes_on_the_results": {"doubts": ["SiH2Cl2*, with the layer, moves an atom of the slab by about 2.02 Å, so it doesn't simply lie on the face as that was cut.", "In rev-vdW-DF2 1 of 5 starts of SiH2Cl2* didn't stay as they were. The lowest of those moved an atom of the surface by 2.4 Å, 0.33 eV below the given state, which may be short-lived.", "In rev-vdW-DF2 2 of 5 starts of SiH2Cl2* on the clean face didn't stay as they were. The lowest of those became SiHCl2* + H*, 0.19 eV below the given state, which may be short-lived.", "SiHCl2*, with the layer, moves an atom of the slab by about 2.09 Å, so it doesn't simply lie on the face as that was cut.", "In rev-vdW-DF2 2 of 5 starts of SiHCl2* didn't stay as they were. The lowest of those moved an atom of the surface by 3.2 Å, 0.22 eV below the given state, which may be short-lived.", "H*, with the layer, moves an atom of the slab by about 2.08 Å, so it doesn't simply lie on the face as that was cut.", "In rev-vdW-DF2 1 of 4 starts of H* didn't stay as they were. The lowest of those moved an atom of the surface by 2.3 Å, 0.01 eV below the given state, which may be short-lived.", "The top, with the layer, moves an atom of the slab by about 2.1 Å, so it doesn't simply lie on the face as that was cut."]}, "run_times": ["a search for a fragment's layers with the learned potential PET-MAD (96 atoms): 2,036 s on 16 vCPUs (AMD EPYC).", "anneals by molecular dynamics, and relaxations with a learned potential, and not DFT (86 atoms): 77 s on one shared H100.", "relaxations with a learned potential, and not DFT (86 atoms): 2 s on one shared H100.", "rev-vdW-DF2 relaxation of a slab in our DFT code, 5 runs (86 atoms): 74 to 149 s each on 16 vCPUs (AMD EPYC, Intel Xeon).", "rev-vdW-DF2 single point on a slab in our DFT code, with a search for lower electronic states, 4 runs (86 to 91 atoms): 26 to 489 s each on 16 vCPUs (AMD EPYC, Intel Xeon).", "a search for a fragment's poses with the learned potential PET-MAD (77 atoms): 497 s on 16 vCPUs (AMD EPYC).", "a search for a step's saddles with the learned potential PET-MAD, 2 runs (77 to 91 atoms): 532 to 2,226 s each on 16 vCPUs (AMD EPYC, Intel Xeon).", "a search for a fragment's poses among spectators with the learned potential PET-MAD (91 atoms): 447 s on 16 vCPUs (Intel Xeon).", "rev-vdW-DF2 search for a saddle and its ends in our DFT code, with the learned potential PET-MAD choosing the steps (91 atoms): 423 s on 16 vCPUs (AMD EPYC).", "r²SCAN+rVV10 single point on a slab in our DFT code, with a search for lower electronic states, 2 runs (86 to 91 atoms): 175 to 192 s each on 16 vCPUs (AMD EPYC).", "optB88-vdW single point on a slab in our DFT code, with a search for lower electronic states, 2 runs (86 to 91 atoms): 93 to 102 s each on 16 vCPUs (Intel Xeon).", "RPBE single point on a slab in our DFT code, with a search for lower electronic states, 2 runs (86 to 91 atoms): 42 to 49 s each on 16 vCPUs (AMD EPYC).", "rev-vdW-DF2 force constants of an adsorbate by finite differences in our DFT code (91 atoms): 437 s on 16 vCPUs (AMD EPYC)."]}